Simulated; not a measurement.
{"series": "Ni on Si's site in different crystals, at a charge of 0, as a scatterer of heat", "what_changes": "the host, in order of its own conductivity", "about": "These values are gathered from the members' own records, and the series may have further members that aren't given here. A pair of members is compared in the methods that have both. The methods disagree on it if two put it in opposite orders, each by more than any stated margin, and it's otherwise too close to tell if one is within that margin. Signs are counted likewise. A percentage is null where the mean size is within the margin. Agreement between methods doesn't show that they're right.", "quantities": [{"quantity": "the thermal resistivity that 1e20 defects per cm³ add at 300 K, in m K/kW", "methods_and_checks": ["Each value is from VASP's force constants in that method, our T-matrix for one defect, and phono3py's Boltzmann equation, with our own sum over the three lowest branches. HSE06 and PBEsol take part of their force constants from r²SCAN, so the three aren't independent. Scattering by free carriers is left out, and for dopants that give them the measured added resistivity is typically four times r²SCAN's. For other impurities r²SCAN's is typically off by a factor of 1.6, either way. Both missed our pass mark of 1.5. Defects nearly always lower the conductivity, so the tally of signs says little here."], "members": [{"member": "ordered SiGe", "note": "It's rough in r²SCAN, for a reason that its own record gives.", "r²SCAN": 33.7}, {"member": "Si", "note": "It's rough in r²SCAN, for a reason that its own record gives.", "r²SCAN": 23.5}]}, {"quantity": "the fall in the conductivity, as a mean over directions, at 300 K with 1e20 defects per cm³, in per cent", "methods_and_checks": ["Each value is from VASP's force constants in that method, our T-matrix for one defect, and phono3py's Boltzmann equation, with our own sum over the three lowest branches. HSE06 and PBEsol take part of their force constants from r²SCAN, so the three aren't independent. Scattering by free carriers is left out, and for dopants that give them the measured added resistivity is typically four times r²SCAN's. For other impurities r²SCAN's is typically off by a factor of 1.6, either way. Both missed our pass mark of 1.5. Defects nearly always lower the conductivity, so the tally of signs says little here."], "members": [{"member": "ordered SiGe", "note": "It's rough in r²SCAN, for a reason that its own record gives.", "r²SCAN": 81.2}, {"member": "Si", "note": "It's rough in r²SCAN, for a reason that its own record gives.", "r²SCAN": 78.9}]}, {"quantity": "the guest's mean stiffness against being moved alone, as a change in per cent from that of the atom that it replaces", "methods_and_checks": ["Each value is from VASP's force constants in that method, our T-matrix for one defect, and phono3py's Boltzmann equation, with our own sum over the three lowest branches. HSE06 and PBEsol take part of their force constants from r²SCAN, so the three aren't independent. Scattering by free carriers is left out, and for dopants that give them the measured added resistivity is typically four times r²SCAN's. For other impurities r²SCAN's is typically off by a factor of 1.6, either way. Both missed our pass mark of 1.5."], "members": [{"member": "ordered SiGe", "note": "It's rough in r²SCAN, for a reason that its own record gives.", "r²SCAN": -18.0}, {"member": "Si", "note": "It's rough in r²SCAN, for a reason that its own record gives.", "r²SCAN": -15.0}]}]}